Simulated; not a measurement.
{"formula": "SrAl2O4", "space_group": "P2_1", "property": "point defect", "of": {"defect": "Cr on Al's site", "site": ["Al", "2a", 0.2222, 0.3247, 0.7082]}, "method": {"name": "r²SCAN supercell at one k-point, searched from several starting structures in PBEsol, corrected for its size, and set against HSE06's band edges", "program": "VASP 6.6.1, with our DFT code for the band edges and the permittivity, and pydefect 0.10.1 for the correction", "known_error": "Twenty-nine levels of Ti to Cu, nearly all in tetrahedral semiconductors, were 0.2 eV from measured ones on average, but both in gaps of over 3.5 eV were 0.8 too high; formation energies were 0.5 eV off for Schottky and Frenkel pairs, nearly all in halides, and a like calculation of neutral oxygen vacancies was 0.8 eV off."}, "notes": ["The remaining notes are on the crystal's structure and ground state.", "The gap in r²SCAN is typically 20 to 30% too narrow, by our tests."], "caution": "Some of these results are doubtful; see the notes after them.", "structure": {"cell": {"a": 5.164, "b": 8.808, "c": 8.445, "beta": 93.5}, "sites": [["Sr", "2a", 0.199, 0, 0.0303], ["Sr", "2a", 0.2516, 0.9929, 0.4898], ["Al", "2a", 0.2, 0.323, 0.32], ["Al", "2a", 0.2222, 0.3247, 0.7082], ["Al", "2a", 0.2713, 0.6547, 0.2], ["Al", "2a", 0.2883, 0.662, 0.8099], ["O", "2a", 0.0623, 0.1985, 0.8287], ["O", "2a", 0.0979, 0.8276, 0.7941], ["O", "2a", 0.1016, 0.5093, 0.7322], ["O", "2a", 0.1181, 0.275, 0.5131], ["O", "2a", 0.3439, 0.5027, 0.3282], ["O", "2a", 0.3541, 0.6064, 0.0082], ["O", "2a", 0.4083, 0.1769, 0.2687], ["O", "2a", 0.4369, 0.8218, 0.2639]], "relaxed_in": "r²SCAN", "starting_structure": "a measured one from the Crystallography Open Database"}, "values": {"host_band_gap_eV": 5.95, "stable_charges": [3, 2, 1, 0, -1], "transition_levels": [{"charges": "+3/+2", "above_valence_band_eV": 0.17, "below_conduction_band_eV": 5.79}, {"charges": "+2/+1", "above_valence_band_eV": 1.33, "below_conduction_band_eV": 4.63}, {"charges": "+1/0", "above_valence_band_eV": 3.7, "below_conduction_band_eV": 2.25}, {"charges": "0/-1", "above_valence_band_eV": 4.98, "below_conduction_band_eV": 0.97}], "formation_energy_with_fermi_level_at_valence_band_top_eV": {"+3": -3.33, "+2": -3.17, "+1": -1.84, "0": 1.86, "-1": 6.84, "-2": 12.88}, "formation_energy_with_fermi_level_in_mid_gap_eV": 1.14, "growth_for_these_energies": {"favours_the_defect": "most", "chemical_potentials_from_elements_at_0_K_eV": {"Cr": -3.52, "Al": -5.77}, "in_equilibrium_with": ["solid SrCr₂O₄ from the Materials Project"]}, "unpaired_electrons": {"+3": 0, "+2": 1, "+1": 2, "0": 3, "-1": 4}, "capture_of_a_carrier": {"charge_before": 0, "captures": "hole", "zero_phonon_line_eV": 3.7, "relaxation_energy_eV": 1.48, "mean_phonon_energy_meV": 76, "huang_rhys_factor": 19.3, "classical_barrier_to_nonradiative_capture_eV": 0.84, "emission_peak_if_radiative_eV": 2.23, "emission_width_at_300_K_eV": 0.83}}, "ground_state": {"method": "r²SCAN", "program": "our DFT code", "energy_above_hull_meV_per_atom": 0, "magnetic_order": "none"}, "notes_on_the_results": {"notes": ["Charges from +3 to −3 were calculated, in a supercell of 56 atoms whose images lie 9.6 Å apart. There, at one mean-value k-point, away from Γ, VASP relaxed 42 defect structures with PBEsol, and then, with r²SCAN, the best at each charge that the defect held. A relaxation stops, often at its first step in the second functional, once it is predicted to gain under 4 meV more in the first or 8 meV in the second, and that gain is counted. One that runs out of steps may have up to 50 meV left. The size correction (after Kumagai and Oba) uses a static permittivity of 7.1 to 10.6 by axis. Of three sites it is on the one that is lowest at a charge of +3, by 0.06 and 0.13 eV in PBEsol. Its other charges were started only there, and on another site its levels may differ. Of the four sites that Al has, only three were calculated.", "Aligned by the mean electrostatic potential, HSE06's valence-band top lies 0.81 eV below r²SCAN's, and its conduction-band bottom 0.21 eV above r²SCAN's, whose gap is 4.92 eV with the supercell's settings. Unless it is said below, a deep level stays put while those edges move, so its depth changes by that edge's shift.", "At a charge of +3, it has 4 O at 1.65 Å, where Al had 4 O at 1.76 Å. At a charge of +2, with one unpaired electron and 94% of the atoms' spin on one Cr, it has 4 O at 1.70 Å, where Al had 4 O at 1.76 Å. At a charge of +1, with two unpaired electrons and 94% of the atoms' spin on one Cr, it has 4 O at 1.77 Å, where Al had 4 O at 1.76 Å. At a charge of 0, with three unpaired electrons and 95% of the atoms' spin on one Cr, it has 4 O at 1.84 to 1.90 Å, where Al had 4 O at 1.76 Å. At a charge of −1, with four unpaired electrons and 95% of the atoms' spin on one Cr, it has 4 O at 1.95 to 2.00 Å, where Al had 4 O at 1.76 Å.", "At a charge of 0 the defect can capture a hole from the valence-band top, which frees 3.70 eV. The atoms then move, by 2.4 amu^½ Å in mass-weighted distance, and give 1.48 eV to phonons, so the emission peaks at 2.23 eV. Of that relaxation, 0.49 eV is the correction for the cell's size, mostly for the ions' polarisation beyond it. The motion and its forces are only those within the cell. By the forces that set off that motion, the phonons' mean energy is 76 meV, and so the Huang–Rhys factor is 19. That makes the band 0.79 eV wide at half its height in the cold, and 0.83 eV at 300 K. The two states' parabolas cross 0.84 eV up, which is the classical barrier to capture without light. Any error in HSE06's gap passes into these energies. Stiff modes rule the phonons' mean energy, so the Huang–Rhys factor is a lower bound. This isn't the light of a transition within Cr's own d or f shells, which wasn't calculated. The hole is taken from its band's edge, though by this method it first traps itself in this crystal, by 1.03 eV, which would lower the zero-phonon line by as much. In our tests in GaN, this method's emission peaks were 0.15 to 0.9 eV too low.", "At a charge of +1 and −1 at least one starting structure didn't settle, or rearranged the whole cell, and is left out. Where Cr has a partly filled d or f shell, its levels are less sure, since r²SCAN misplaces such a shell. That near the valence-band top, and at so high a charge, (+3/+2) may not lie in the gap at all, given the error of the correction for the cell's size.", "With the Fermi level at the valence-band top, the formation energy is 20.03 eV at a charge of −3. By these runs that charge is never stable, and in a larger cell the defect may not keep it.", "O₂ is taken as no richer than at 1000 K and 1 bar, and all else is at 0 K. With the Fermi level less than 1.84 eV above the valence-band top its energy is below zero, so it would form until it had pushed the Fermi level back.", "The size correction reaches 2.6 eV, so the energy at a charge of +3 is less sure. The level (+3/+2) lies inside r²SCAN's own valence band, and would leave the gap if it moved with that edge to HSE06's. By this method, the last hole at a charge of +3 is bound hardly more deeply, if at all, than one that traps itself in the perfect crystal, which gains 1.03 eV with its self-interaction avoided. So it may belong or pass to the host, and that charge may not be stable. Only the nearest neighbours are listed, so longer bonds may be left out. HSE06 often makes so wide a gap too narrow, by a few tenths of an eV or, in the widest, by over 2 eV, so levels may lie further from one edge or both than is given, and one just inside the true gap may be missed. The edges' error also passes into the formation energies of charged states, and of those with a shallow or localised carrier."]}, "run_times": {"this_property": ["Our DFT code, r²SCAN single point (28 atoms, 24 k-points): 19 s on 4 vCPUs (AMD EPYC).", "Our DFT code, HSE06 single point with band energies (28 atoms, 16 k-points, bands at 1 k-point): 72 s on 16 vCPUs (AMD EPYC).", "Our DFT code, r²SCAN single point with band energies (28 atoms, 54 k-points, bands at 4 k-points): 8 s on 16 vCPUs (AMD EPYC).", "Our DFT code, r²SCAN DFPT Γ-point phonons, permittivity and Born charges with their ground state (28 atoms, 24 k-points, further k-points of its own for the field's response): 69 s on 16 vCPUs (AMD EPYC).", "pydefect, finite-size charge corrections, 43 runs: 2 to 5 s each on 4 vCPUs (AMD EPYC), summing to 2.0 min.", "Its runs, timed or not, include those on the perfect crystal, and any on an element, but not those behind its hull of competing phases."]}}